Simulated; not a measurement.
{"formula": "Rh2Cu", "space_group": "C2/m", "property": "plasma frequency and Fermi velocity", "method": {"name": "r²SCAN", "program": "The DFT code and BoltzTraP2 26.3.1", "known_error": "In our tests on 28 metals, its plasma frequencies missed the measured ones by 13% in the median and were mostly too high, most of all in the magnets Fe and FeSn, at 1.7 and 2.6 times the measured."}, "notes": ["BoltzTraP2 interpolated the bands from 1926 irreducible k-points. The sums over the Fermi surface are at 300 K, without spin–orbit coupling. The plasma frequency is Drude's, unscreened. All electrons are taken to have one mean free path λ, which isn't calculated. Correlations that make electrons heavier are left out.", "These are the figures of the magnetic order that is given, and can change much with that order."], "caution": "The crystal's structure or ground state is in some doubt; see the notes after the results.", "structure": {"cell": {"a": 9.703, "b": 2.682, "c": 6.289, "beta": 105}, "sites": [["Rh", "4i", 0.1373, 0, 0.0256], ["Rh", "4i", 0.1969, 0, 0.6368], ["Cu", "4i", 0.4739, 0, 0.6891]], "relaxed_in": "r²SCAN", "starting_structure": "a calculated one from the Alexandria database"}, "values": {"plasma_frequency_eV": 4.2, "rms_fermi_velocity_1e5_m_per_s": 2.93, "resistivity_times_mean_free_path_1e-16_ohm_m2": 9.25, "lowest_plasma_frequency_eV": 3.23, "highest_plasma_frequency_eV": 5.26, "resistivity_times_mean_free_path_along_best_axis_1e-16_ohm_m2": 6.49, "resistivity_times_mean_free_path_along_worst_axis_1e-16_ohm_m2": 13.8, "spin_polarisation_of_current_percent": 8}, "ground_state": {"method": "r²SCAN", "program": "dft", "energy_above_hull_meV_per_atom": 70, "magnetic_order": "ferromagnetic"}, "notes_on_the_results": {"notes": ["The plasma frequency is 5.26 eV along b, 3.86 at 19° from the normal to the ab plane and 3.23 at 19° from a, with a root mean square of 4.20.", "The resistivity times λ is 6.49 × 10⁻¹⁶ Ω m² along b, 10.2 at 21° from the normal to the ab plane and 13.8 at 7° from [10−1], with a harmonic mean of 9.25.", "The mean plasma frequency is 3.09 eV for the majority spin and 2.85 eV for the minority spin, which add in squares. In these sums the two spins have 0.48 and 0.55 states per eV and atom, with root-mean-square velocities of 3.16 and 2.72 × 10⁵ m/s. With one relaxation time, the current's spin polarisation is 8%, in favour of the majority spin.", "The remaining notes are on the crystal's structure and ground state.", "DFT often gives a metal weak moments that the real one lacks, so this one's may not be real.", "The ground state leaves out spin–orbit coupling, which is strong on Rh, and can change or remove the moments, and with them the order and any gap."]}, "run_times": {"this_property": ["r²SCAN single point with band energies, 9 runs (6 atoms, 1,152 k-points, spin-polarised): from 12 s (bands at 481 k-points) to 50 s (bands at 482 k-points) on 16 vCPUs, summing to 4.4 min.", "BoltzTraP2, band interpolation and Boltzmann transport, 3 runs (6 atoms): from 12 s (18 bands, 262 irreducible k-points) to 38 s (19 bands, 1,926 irreducible k-points) on 4 vCPUs (AMD EPYC), summing to 66 s.", "Together these used 75 vCPU-minutes."]}}